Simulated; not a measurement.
{"series": "Exchange of hydroxide, oxide or water for L, with a charge of 0, to give Ru(VI) with 3 × L, at a net charge of 0", "what_changes": "the ligand L", "about": "These values are gathered from the members' own records, and the series may have further members that aren't given here. A pair of members is compared in the methods that have both. The methods disagree on it if two put it in opposite orders, each by more than any stated margin, and it's otherwise too close to tell if one is within that margin. Signs are counted likewise. A percentage is null where the mean size is within the margin. Agreement between methods doesn't show that they're right.", "quantities": [{"quantity": "log₁₀ K of exchange, with 12 outer waters", "methods_and_checks": ["Single points in def2-TZVPD and SMD water, with any CCSD(T) in a local approximation (DLPNO) and near its basis limit, on B3LYP-D4's structures and vibrations of the lowest forms that a learned potential proposed, at 25 °C. Any CCSD(T) has ωB97M-V's outer waters. All methods share their arrangements, which scatter by about 6 kJ/mol a solute, so small differences between members may be chance. We found too few measured constants of this sort to check it. As a rough guide, this is the check of our binding constants. Against 553 binding constants that were measured, or follow from measured constants, ωB97M-V's values with 12 outer waters were 2.5 powers of ten off on average (50% of their mean size), with a mean error of +1.8."], "members": [{"member": "fluoride, as HF", "note": "[RuO₂F₂(H₂O)₂] + HF ⇌ [RuOF₃(OH)(H₂O)] + H₂O. For a cluster of [RuOF₃(OH)(H₂O)]: Its closed shell is unstable: letting the spins polarise lowers PBE0's energy by 0.02 eV in a small basis, but the energies are the closed shell's. Its record lists a doubt.", "ωB97M-V": -12.0, "PBE0-D3(BJ)": -14.4, "r²SCAN-D4": -14.1}, {"member": "peroxide, as H₂O₂", "note": "[RuO(HO₂)(O₂)(OH)(H₂O)₂] + H₂O₂ ⇌ [RuO(HO₂)₂(O₂)(H₂O)] + 2 H₂O. For a cluster of [RuO(HO₂)(O₂)(OH)(H₂O)₂]: Its O₂ has a spin population of 1.0 in ωB97M-V, and so is largely a radical. The centre's oxidation state is only formal. For a cluster of [RuO(HO₂)₂(O₂)(H₂O)]: Its O₂ has a spin population of 1.0 in ωB97M-V, and so is largely a radical. The centre's oxidation state is only formal. Its record lists a doubt.", "ωB97M-V": 2.1, "PBE0-D3(BJ)": 6.5, "r²SCAN-D4": 5.7}], "agreement": {"margin": 0.5, "all methods": {"on_each_member's_sign": {"agree": 2, "disagree": 0}, "on_each_pair's_order": {"agree": 1, "disagree": 0}}, "PBE0-D3(BJ) against ωB97M-V": {"on_each_member's_sign": {"agree": 2, "disagree": 0}, "on_each_pair's_order": {"agree": 1, "disagree": 0}, "mean_difference": 1.0, "mean_absolute_difference_as_percent_of_the_mean_size": 48.2, "mean_absolute_difference_in_changes_between_members_as_percent_of_their_mean_size": 48.2}, "r²SCAN-D4 against ωB97M-V": {"on_each_member's_sign": {"agree": 2, "disagree": 0}, "on_each_pair's_order": {"agree": 1, "disagree": 0}, "mean_difference": 0.75, "mean_absolute_difference_as_percent_of_the_mean_size": 40.4, "mean_absolute_difference_in_changes_between_members_as_percent_of_their_mean_size": 40.4}}}, {"quantity": "log₁₀ K of exchange, with no outer waters", "methods_and_checks": ["Single points in def2-TZVPD and SMD water, with any CCSD(T) in a local approximation (DLPNO) and near its basis limit, on B3LYP-D4's structures and vibrations of the lowest forms that a learned potential proposed, at 25 °C. Each species' form was chosen by ωB97M-V, allowing for outer waters, and so needn't be its lowest without them, or in another method. We found too few measured constants of this sort to check it. As a rough guide, this is the check of our binding constants. Against 553 binding constants that were measured, or follow from measured constants, ωB97M-V's values with no outer waters were 9.3 powers of ten off on average (185% of their mean size), with a mean error of +9.3."], "members": [{"member": "fluoride, as HF", "note": "[RuO₂F₂(H₂O)] + HF ⇌ [RuOF₃(OH)(H₂O)]. Its record lists a doubt.", "ωB97M-V": -6.0, "PBE0-D3(BJ)": -9.2, "r²SCAN-D4": -5.7, "LC-ωPBE-D3(BJ)": -8.5}, {"member": "peroxide, as H₂O₂", "note": "[RuO(HO₂)(O₂)(OH)(H₂O)] + H₂O₂ ⇌ [RuO(HO₂)₂(O₂)(H₂O)] + H₂O. For [RuO(HO₂)(O₂)(OH)(H₂O)]: Its O₂ has a spin population of 1.0 in ωB97M-V, and so is largely a radical. The centre's oxidation state is only formal. For [RuO(HO₂)₂(O₂)(H₂O)]: Its O₂ has a spin population of 1.0 in ωB97M-V, and so is largely a radical. The centre's oxidation state is only formal. Its record lists a doubt.", "ωB97M-V": 0.7, "PBE0-D3(BJ)": 1.8, "r²SCAN-D4": 3.1, "LC-ωPBE-D3(BJ)": 0.6}], "agreement": {"margin": 0.5, "all methods": {"on_each_member's_sign": {"agree": 2, "disagree": 0}, "on_each_pair's_order": {"agree": 1, "disagree": 0}}, "PBE0-D3(BJ) against ωB97M-V": {"on_each_member's_sign": {"agree": 2, "disagree": 0}, "on_each_pair's_order": {"agree": 1, "disagree": 0}, "mean_difference": -1.05, "mean_absolute_difference_as_percent_of_the_mean_size": 64.2, "mean_absolute_difference_in_changes_between_members_as_percent_of_their_mean_size": 64.2}, "r²SCAN-D4 against ωB97M-V": {"on_each_member's_sign": {"agree": 2, "disagree": 0}, "on_each_pair's_order": {"agree": 1, "disagree": 0}, "mean_difference": 1.35, "mean_absolute_difference_as_percent_of_the_mean_size": 40.3, "mean_absolute_difference_in_changes_between_members_as_percent_of_their_mean_size": 31.3}, "LC-ωPBE-D3(BJ) against ωB97M-V": {"on_each_member's_sign": {"agree": 2, "disagree": 0}, "on_each_pair's_order": {"agree": 1, "disagree": 0}, "mean_difference": -1.3, "mean_absolute_difference_as_percent_of_the_mean_size": 38.8, "mean_absolute_difference_in_changes_between_members_as_percent_of_their_mean_size": 35.8}}}, {"quantity": "the product's shortest bond from the centre to that ligand, in Å", "methods_and_checks": ["B3LYP-D4 in C-PCM water, with no outer waters. Each species' form was chosen by ωB97M-V, allowing for outer waters, and so needn't be its lowest without them, or in another method."], "members": [{"member": "fluoride, as HF", "note": "In [RuOF₃(OH)(H₂O)].", "B3LYP-D4": 1.892}, {"member": "peroxide, as H₂O₂", "note": "In [RuO(HO₂)₂(O₂)(H₂O)]. For [RuO(HO₂)₂(O₂)(H₂O)]: Its O₂ has a spin population of 1.0 in ωB97M-V, and so is largely a radical. The centre's oxidation state is only formal.", "B3LYP-D4": 1.869}]}]}